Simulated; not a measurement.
{"title": "Dissociative adsorption, on bare Pt(111): Pt(MeCp)Me₃ dissociates at its bond to Me", "sort": "dissociative adsorption", "process": "Steps of this sort occur in chemical vapour and atomic layer deposition. These molecules and this surface are one of many combinations that were calculated for comparison, and need not be a working process.", "equation": "Pt(MeCp)Me₃ → Pt(MeCp)Me₂* + Me*", "notation": "A star marks what is bound to the surface. MeCp is methylcyclopentadienyl and Me is methyl.", "surface": "bare Pt(111)", "molecules": ["Pt(MeCp)Me₃, trimethyl(methylcyclopentadienyl)platinum"], "series": [{"series": "on several surfaces: Pt(MeCp)Me₃ dissociates at its bond to Me", "what_changes": "the surface", "here": "bare Pt(111)"}], "method": {"slab": "The slab was cut from the bulk crystal, with 4 atomic layers. The lowest 2 are held at the bulk's places. The cell has r²SCAN+rVV10's own lattice constants. For this record DFT relaxed all but the 32 held atoms of the slab's 64 (Pt₆₄), in a periodic cell of 11.10 by 11.10 Å at 120° (1.07 nm²) that is 25 Å high.", "dft": "Plane-wave PAW DFT in our DFT code, with a cutoff of 570 eV (around which the plane waves fade out), a 3×3 mesh of k-points centred on Γ, Gaussian smearing of 0.2 eV and a dipole correction. Each gas is one molecule in a box, at the same cutoff. Structures were converged on r²SCAN+rVV10's own forces, to 0.03 eV/Å unless a doubt says otherwise, by our optimiser, in which a learned potential only chooses the next point. Each energy is then a single point with a search for lower electronic states, magnetic ones included. The values in rev-vdW-DF2 and RPBE are such single points on r²SCAN+rVV10's structures, and not those methods' own minima or saddles. RPBE has no dispersion term, so can put a state that dispersion binds, as it does a large adsorbed molecule, far too high.", "search": "Paths were searched with the potential PET-MAD (PET-MAD-S 1.6, learned from r²SCAN without spin), with D3(BJ) added. From 6 choices of reacting atoms it relaxed 283 poses with the bonds half made, tried to climb from 47 of them to saddles, and drove the bonds from 20 other starts, and found 23 paths, repeats included. The choices were of these sorts: over one Pt atom; with the molecule's Pt brought to a Pt atom bonded to nine Pt, and its C to a Pt atom bonded to nine Pt; with only the ligand brought to a Pt atom bonded to nine Pt. A second learned potential made 184 further searches for saddles and relaxed 200 poses of the adsorbed gas. 4 of the lowest paths were then tried in DFT. The record gives one that runs downhill from the gas if there is one, and otherwise the lowest, preferring those without side reactions. Each saddle has a negative curvature in DFT, and was followed down on both sides. A lower path, or another reaction altogether, may exist. Any barrier between the gas and the path's start wasn't searched for in DFT.", "warnings": "The optimiser's points go through the program's interface for dynamics, which can warn of a trajectory's energy whenever the search jumps to an unrelated structure. A real change of electronic state at a given structure shows against its single point, and is then listed as a doubt."}, "known_errors": ["This sort of step missed our check against measurements. Against 10 barriers from the gas to the dissociation of H₂, CH₄ and NH₃ on elemental metals, derived from experiments, r²SCAN+rVV10 was off by 0.34 eV on average (55% of their mean size), and too low in 9. Of 24 differences over 0.3 eV between those cases, r²SCAN+rVV10 had the right sign in 24, and was off by 0.26 eV (35%) on average. Most of the references are for a rigid face, where ours relaxes. That of H₂ on Ru is on the way in from the gas, where ours is a later saddle. No precursor was checked.", "In 97 random steps of this kind, searched with one potential, a second search with twice the tries found a path more than 0.1 eV lower, or one with no barrier, in 16, where barriers averaged 0.9 eV. Three slower ones hadn't ended, and neither search can find a mechanism that wasn't among its routes.", "On our structures, mostly of non-metals, VASP's single points repeated 133 of r²SCAN+rVV10's barriers to 0.008 eV on average (1% of their mean size), and 159 reaction energies to 0.012 eV (1%). A finer k-mesh moved such values by under 0.01 eV on average (under 1%), and by 0.17 eV at most.", "Energies are electronic ones, extrapolated to no smearing, with no zero-point, thermal or entropy terms and no spin–orbit coupling. They hold for this slab and coverage, and the slab's size wasn't varied for this case."], "doubts": ["Some of these results are doubtful; see the notes after them."], "reacting_bonds": {"site_and_mechanism": "over one Pt atom (as the search began, since a pair that it drew together doesn't meet on the path)", "bonds_to_break": ["Pt65–C79"], "pairs_that_the_search_drew_together": ["Pt65–Pt60", "C79–Pt60"]}, "outcome": "One saddle was found on the path.", "values": [{"quantity": "barrier", "definition": "The energy of the saddle less that of the adsorbed complex. The path itself starts 0.63 eV above the latter, and no barrier between those two was calculated.", "eV": null, "withheld_because": ["In the adsorbed complex, Pt65–C66, Pt65–C67, Pt65–C69 and Pt65–C71 parted, so that isn't a state of the whole gas."]}, {"quantity": "saddle's energy from the gas", "definition": "The energy of the saddle less that of the reactants apart. It's negative where the saddle lies below the gas's level.", "eV": null, "withheld_because": ["At the saddle and in both products the ring has lost at least three of its five bonds to the molecule's Pt, so they aren't the equation's."]}, {"quantity": "reverse barrier", "definition": "The energy of the saddle less that of the path's end.", "eV": null, "withheld_because": ["At the saddle and in both products the ring has lost at least three of its five bonds to the molecule's Pt, so they aren't the equation's."]}, {"quantity": "largest rise", "definition": "Each method's own largest rise from one state to a later one, between the reactants and the products, among the states that it calculated. In r²SCAN+rVV10 it's from the adsorbed complex to the saddle.", "eV": null, "withheld_because": ["In the adsorbed complex, Pt65–C66, Pt65–C67, Pt65–C69 and Pt65–C71 parted, so that isn't a state of the whole gas."]}, {"quantity": "adsorption energy", "definition": "The energy of the adsorbed complex less that of the reactants apart. In that state a ligand has largely left its centre, so the gas isn't merely adsorbed. Only places near the reacting sites were searched.", "eV": null, "withheld_because": ["In the adsorbed complex, Pt65–C66, Pt65–C67, Pt65–C69 and Pt65–C71 parted, so that isn't a state of the whole gas."]}, {"quantity": "reaction energy", "definition": "The energy of the path's end less that of the reactants apart. It's negative where the step releases energy. The product is the minimum in which this path ends, and may not be the lowest.", "eV": null, "withheld_because": ["At the saddle and in both products the ring has lost at least three of its five bonds to the molecule's Pt, so they aren't the equation's."]}, {"quantity": "reaction energy to the lowest product found", "definition": "The same equation's energy, to the lowest product of a separate search over sites and conformers, which a learned potential proposed and DFT relaxed. No path to that product was calculated. Its route or site, before it relaxed: with only the ligand brought to a Pt atom bonded to nine Pt. In it Pt65 is bonded to C87, C79, C71, C66, Pt52, Pt51 and Pt56; C83 is bonded to H86, H84, H85 and Pt60.", "eV": null, "withheld_because": ["At the saddle and in both products the ring has lost at least three of its five bonds to the molecule's Pt, so they aren't the equation's."]}], "notes": ["No rate is given, since the barrier or the vibrations that were calculated don't support one."], "states": {"about": "All of these are r²SCAN+rVV10's, unless a key names another method. An atom's number is its place in the cell, and a bonded neighbour is any atom within about 1.3 times the sum of the covalent radii, which at a saddle can be a mere contact. Energies count from the surface before the step, with any arriving gas far away. An imaginary wavenumber is from DFT's curvature along a direction that the optimiser's model gave, so its size is a lower limit. Stiff vibrations are the harmonic ones above 1300 cm⁻¹, of the atoms around the reacting bonds alone. Where a molecule has no bound empty level, its LUMO is a state of its box. A d band's centre is taken from 10 eV below the Fermi level to 5 eV above. The dipole is the whole cell's, and is positive where its positive end is on top.", "in_order": [{"state": "the surface before the step", "is": "a minimum", "bonded_neighbours_Å": {"Pt60": "9 Pt at 2.77 to 2.79"}, "bader_charges_e": {"Pt60": -0.05}, "work_function_eV": 5.82, "d_band_centres_from_the_fermi_level_eV": {"Pt60": -2.43}, "dipole_e_Å": 0.0}, {"state": "the arriving gas", "is": "a molecule of PtC₉H₁₆", "lengths_Å": {"Pt65–C79": 2.06}, "stiff_vibrations_per_cm": [1455, 1467, 3013, 3096, 3114], "bonded_neighbours_Å": {"Pt65": "8 C at 2.06 to 2.35", "C79": "H81 1.09, H82 1.09, H80 1.09, Pt65 2.06"}, "bader_charges_e": {"Pt65": 0.55, "C79": -0.07}, "homo_lumo_gap_eV": {"r²SCAN+rVV10": 4.37}}, {"state": "the adsorbed complex", "is": "a minimum off the path, which may lie at another site", "lengths_Å": {"Pt65–C79": 2.08, "C71–Pt55": 2.08, "C66–Pt59": 2.12}, "stiff_vibrations_per_cm": [1439, 1454, 3012, 3117, 3139], "bonded_neighbours_Å": {"Pt55": "C71 2.08, 9 Pt at 2.73 to 2.95", "Pt59": "C66 2.12, 9 Pt at 2.74 to 2.90", "Pt65": "C79 2.08, C87 2.09, C83 2.10, C70 2.34, Pt56 2.62, Pt51 2.73, Pt52 2.77", "C66": "H72 1.09, C67 1.49, C71 1.51, Pt59 2.12", "C71": "H78 1.09, C70 1.50, C66 1.51, Pt55 2.08", "C79": "H80 1.09, H81 1.09, H82 1.09, Pt65 2.08"}, "bader_charges_e": {"Pt55": 0.07, "Pt59": 0.04, "Pt65": 0.41, "C66": -0.05, "C71": -0.04, "C79": -0.07, "sum over the atoms from the gas": 0.25}, "work_function_eV": 4.33, "dipole_e_Å": 0.88, "other_bonds_since_the_reactants": "Pt51–Pt65, Pt52–Pt65, Pt55–C71, Pt56–Pt65, Pt59–C66, Pt60–C67 and Pt60–C69 formed, and Pt65–C66, Pt65–C67, Pt65–C69 and Pt65–C71 parted"}, {"state": "the path's start", "is": "a minimum", "energy_eV": -2.19, "lengths_Å": {"Pt65–C79": 2.13, "Pt65–Pt60": 4.09, "C79–Pt60": 4.12}, "other_bonds_since_the_reactants": "Pt59–Pt65, Pt61–C66, Pt63–Pt65, Pt64–Pt65 and Pt64–C71 formed, and Pt65–C66, Pt65–C67, Pt65–C69 and Pt65–C71 parted"}, {"state": "the saddle", "is": "a saddle", "energy_eV": -2.02, "lengths_Å": {"Pt65–C79": 2.27, "Pt65–Pt60": 4.21, "C79–Pt60": 3.74}, "imaginary_wavenumber_per_cm": 211, "stiff_vibrations_per_cm": [1413, 1431, 2980, 3061, 3107], "bonded_neighbours_Å": {"Pt60": "9 Pt at 2.74 to 2.87", "Pt65": "C83 2.08, C87 2.11, C70 2.19, C79 2.27, Pt63 2.61, Pt59 2.69, Pt64 2.80", "C79": "H80 1.09, H82 1.09, H81 1.09, Pt65 2.27, Pt59 2.49"}, "bader_charges_e": {"Pt60": -0.05, "Pt65": 0.39, "C79": -0.2, "sum over the atoms from the gas": 0.17}, "work_function_eV": 4.36, "dipole_e_Å": 0.86, "other_bonds_since_the_reactants": "Pt59–Pt65, Pt59–C79, Pt61–C66, Pt63–Pt65, Pt64–Pt65 and Pt64–C71 formed, and Pt65–C66, Pt65–C67, Pt65–C69 and Pt65–C71 parted"}, {"state": "the path's end", "is": "a minimum", "energy_eV": -2.65, "lengths_Å": {"Pt65–C79": 3.08, "Pt65–Pt60": 4.39, "C79–Pt60": 3.57}, "stiff_vibrations_per_cm": [1399, 1415, 2939, 3040, 3093], "bonded_neighbours_Å": {"Pt60": "9 Pt at 2.76 to 2.86", "Pt65": "C87 2.05, C83 2.05, C70 2.10, Pt63 2.61, Pt64 2.74, Pt59 2.90", "C79": "H81 1.09, H82 1.09, H80 1.10, Pt59 2.08"}, "bader_charges_e": {"Pt60": -0.04, "Pt65": 0.38, "C79": -0.1, "sum over the atoms from the gas": 0.25}, "work_function_eV": 4.36, "dipole_e_Å": 0.85, "other_bonds_since_the_reactants": "Pt59–Pt65, Pt59–C79, Pt61–C66, Pt63–Pt65, Pt64–Pt65 and Pt64–C71 formed, and Pt65–C66, Pt65–C67 and Pt65–C69 parted"}]}, "structures": {"about": "Positions in Å of the reacting groups and the atoms that hold them, with the vacuum along +z. The slab is periodic in its plane, so two bonded atoms may be printed a cell apart. The minima and saddles are r²SCAN+rVV10's.", "the path's start": "Pt59 8.29 1.57 12.81; Pt60 6.91 3.99 12.79; Pt61 8.32 6.38 12.94; Pt63 11.16 1.57 12.81; Pt64 9.74 4.01 13.07; Pt65 9.72 1.98 14.98; C66 8.66 5.99 14.96; C67 7.51 5.49 15.75; C68 6.28 6.27 15.99; C69 7.83 4.30 16.33; C70 9.20 3.91 16.03; C71 9.70 4.90 15.04; H72 9.03 6.97 15.28; H73 5.66 5.82 16.76; H74 5.67 6.34 15.06; H75 6.51 7.30 16.26; H76 7.18 3.78 17.02; H77 9.83 3.69 16.89; H78 10.73 5.23 15.17; C79 7.86 1.42 15.87; H80 7.08 2.08 15.50; H81 7.99 1.51 16.95; H82 7.65 0.39 15.58; C83 10.19 0.17 15.93; H84 10.08 0.29 17.01; H85 11.22 -0.08 15.67; H86 9.51 -0.60 15.56; C87 11.59 2.43 15.91; H88 11.47 2.29 16.99; H89 12.35 1.76 15.53; H90 11.85 3.46 15.67", "the saddle": "Pt59 8.29 1.58 12.89; Pt60 6.90 3.99 12.78; Pt61 8.31 6.37 12.96; Pt63 11.16 1.54 12.79; Pt64 9.75 4.03 13.06; Pt65 9.89 2.04 15.01; C66 8.65 5.95 14.97; C67 7.53 5.37 15.75; C68 6.25 6.07 16.01; C69 7.93 4.20 16.32; C70 9.32 3.90 16.02; C71 9.74 4.92 15.03; H72 8.96 6.95 15.31; H73 5.66 5.58 16.77; H74 5.64 6.12 15.08; H75 6.43 7.11 16.29; H76 7.31 3.62 17.00; H77 9.97 3.75 16.88; H78 10.76 5.30 15.14; C79 7.74 1.37 15.31; H80 6.90 2.03 15.10; H81 7.97 1.46 16.38; H82 7.50 0.33 15.11; C83 10.25 0.31 16.11; H84 10.16 0.54 17.17; H85 11.26 -0.03 15.88; H86 9.53 -0.45 15.81; C87 11.78 2.51 15.80; H88 11.72 2.45 16.89; H89 12.53 1.81 15.44; H90 12.06 3.52 15.50", "the path's end": "Pt59 8.26 1.59 13.13; Pt60 6.91 3.99 12.80; Pt61 8.28 6.39 12.96; Pt63 11.15 1.53 12.77; Pt64 9.75 4.09 13.06; Pt65 10.27 2.32 15.09; C66 8.62 5.99 14.97; C67 7.56 5.30 15.76; C68 6.22 5.88 16.02; C69 8.07 4.18 16.34; C70 9.50 4.02 16.06; C71 9.80 5.06 15.01; H72 8.83 7.01 15.32; H73 5.65 5.29 16.73; H74 5.63 5.95 15.08; H75 6.31 6.91 16.38; H76 7.53 3.56 17.04; H77 10.14 4.07 16.94; H78 10.78 5.53 15.08; C79 7.41 1.21 14.99; H80 6.38 1.59 15.02; H81 7.98 1.72 15.76; H82 7.40 0.13 15.18; C83 10.34 0.72 16.37; H84 10.17 1.04 17.40; H85 11.33 0.27 16.28; H86 9.58 0.01 16.04; C87 12.06 2.78 15.96; H88 11.99 2.70 17.05; H89 12.81 2.09 15.58; H90 12.32 3.80 15.67"}, "notes_on_the_results": {"doubts": ["The path's start lies 0.63 eV above the adsorbed complex. No path up to it was converged, so a higher saddle may lie there. Or a much easier way may start from that complex.", "The program warned of the electronic state or energy of the lowest product (unconfirmed nonmagnetic state).", "In the saddle the molecule comes within 2.6 Å of its periodic image, so the values are those of a crowded layer.", "The path starts where Pt65–C66, Pt65–C67 and Pt65–C69 parted already. No path up to there was converged, so a higher saddle may come first.", "The program warned of the electronic state or energy of the surface before the step (unconfirmed nonmagnetic state).", "The program warned of the electronic state or energy of the path's start (unconfirmed nonmagnetic state).", "The program warned of the electronic state or energy of the saddle (unconfirmed nonmagnetic state).", "The program warned of the electronic state or energy of the path's end (unconfirmed nonmagnetic state).", "The program warned of the electronic state or energy of the adsorbed complex (unconfirmed nonmagnetic state)."]}, "run_times": ["search for the step's paths with the learned potential PET-MAD and D3(BJ) (90 atoms): 6,930 s on 16 vCPUs (AMD EPYC).", "first guesses at the step's saddles with the learned potential PET-MAD and D3(BJ) (90 atoms): 441 s on 16 vCPUs (AMD EPYC).", "searches for saddles and their ends with a learned potential, and not DFT, 3 runs (90 atoms): 25 to 504 s each on one shared H100.", "turning groups about their bonds, with no energies: 2 s on 4 vCPUs (Intel Xeon).", "relaxations with a learned potential, and not DFT, 2 runs (90 atoms): 29 to 35 s each on one shared H100.", "checks of the proposed structures with the learned potential PET-MAD and D3(BJ), 2 runs (90 atoms): 14 to 371 s each on 8 vCPUs (AMD EPYC).", "r²SCAN+rVV10 relaxation in our DFT code, with the learned potential PET-MAD choosing the steps, 7 runs (64 to 90 atoms): 84 to 683 s each on 16 vCPUs (AMD EPYC, Intel Xeon).", "r²SCAN+rVV10 single point in our DFT code, with a search for lower electronic states, 10 runs (64 to 90 atoms): 1,506 to 5,037 s each on 16 vCPUs (AMD EPYC, Intel Xeon).", "r²SCAN+rVV10 relaxation of a molecule in our DFT code, with the learned potential PET-MAD choosing the steps (26 atoms): 58 s on 8 vCPUs (AMD EPYC).", "r²SCAN+rVV10 single point of a molecule in our DFT code, with a search for lower electronic states (26 atoms): 50 s on 8 vCPUs (AMD EPYC).", "r²SCAN+rVV10 search for saddles and their ends in our DFT code, with the learned potential PET-MAD choosing the steps (90 atoms): 10,254 s on 16 vCPUs (Intel Xeon).", "search for the lowest product with the learned potential PET-MAD and D3(BJ) (90 atoms): 443 s on 16 vCPUs (Intel Xeon).", "rev-vdW-DF2 single point in our DFT code, with a search for lower electronic states, 2 runs (64 to 90 atoms): 333 to 383 s each on 16 vCPUs (AMD EPYC).", "RPBE single point in our DFT code, with a search for lower electronic states, 2 runs (64 to 90 atoms): 292 to 658 s each on 16 vCPUs (AMD EPYC).", "rev-vdW-DF2 single point of a molecule in our DFT code, with a search for lower electronic states (26 atoms): 46 s on 8 vCPUs (AMD EPYC).", "RPBE single point of a molecule in our DFT code, with a search for lower electronic states (26 atoms): 22 s on 8 vCPUs (AMD EPYC).", "rev-vdW-DF2 single points on 3 structures in our DFT code, with a search for lower electronic states (90 atoms): 1,270 s on 16 vCPUs (AMD EPYC).", "RPBE single points on 3 structures in our DFT code, with a search for lower electronic states (90 atoms): 1,510 s on 16 vCPUs (AMD EPYC).", "r²SCAN+rVV10 force constants by finite differences in our DFT code, 4 runs (64 to 90 atoms): 145 to 1,547 s each on 16 vCPUs (AMD EPYC).", "r²SCAN+rVV10 force constants by finite differences in our DFT code (26 atoms): 620 s on 8 vCPUs (AMD EPYC 9755)."]}